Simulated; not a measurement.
{"formula": "MnPdPt2", "space_group": "P4/mmm", "property": "orbital make-up of the electronic states", "method": {"name": "r²SCAN, with Löwdin's projections of the states", "program": "our DFT code", "known_error": "In our tests on 61 crystals, our DFT code and VASP agreed within 0.05 eV on a centre and 1 point on a share nine times in ten, but another choice of orbitals often changes a share by 10 to 60% of itself, and typically moves a centre by 0.1 eV, or by 0.3 for an early metal's d and 0.7 for a metal's p."}, "notes": ["Our DFT code projects the states on free atoms' orbitals, made orthogonal by Löwdin's method, and our own script averages over energy, so counts and shares are approximate.", "A shell's centre is the mean energy of the middle 80% of its filled states, over all its element's atoms, and its marks are the means around their 10% and 90% points. Its count includes its share of the bonds, so a formally empty shell has one too.", "Energies are from the Fermi level, and states are counted down to −12 eV. A shell may have gaps between its marks, so its centre is a mean and needn't be a level. Weight in a distant band can pull a mark far out, and the centre too.", "Densities of states are of both spins, and are converged to about 5%, except beside narrow peaks and in dips. Those at the Fermi level are averaged over about 0.1 eV, so beside a steep edge they take in its tail.", "The rest of the states lies in shells that aren't named, such as most elements' outer s, or in no orbital, as between the atoms. Most metals' empty p shells aren't projected on, so their neighbours' counts and shares take in part of that weight.", "These states are calculated without spin–orbit coupling, which would split Pt 5d.", "The remaining notes are on the crystal's structure and ground state.", "r²SCAN can give a metal moments that are too large, or that the real one lacks, and can choose the wrong order."], "structure": {"cell": {"a": 3.899, "c": 3.918}, "sites": [["Mn", "1a", 0, 0, 0], ["Pd", "1c", 0.5, 0.5, 0], ["Pt", "2e", 0, 0.5, 0.5]], "relaxed_in": "r²SCAN", "starting_structure": "a calculated one from the Alexandria database"}, "values": {"filled_shells": {"Mn 3d": {"electrons_per_atom": 5.5, "centre_eV": -2.79, "lower_mark_eV": -5.0, "upper_mark_eV": -0.9}, "Pd 4d": {"electrons_per_atom": 9.3, "centre_eV": -3.07, "lower_mark_eV": -5.4, "upper_mark_eV": -0.9}, "Pt 5d": {"electrons_per_atom": 9.0, "centre_eV": -3.2, "lower_mark_eV": -5.5, "upper_mark_eV": -0.8}}, "states_at_the_fermi_level_per_eV_per_atom": 0.79, "mean_states_per_eV_per_atom_in_ranges_from_the_fermi_level": {"−1.5 to 0 eV": 1.2, "−0.3 to 0 eV": 0.84, "0 to 0.3 eV": 0.64, "0 to 1.5 eV": 0.32}, "shares_at_the_fermi_level_percent": {"Pt 5d": 51, "Pd 4d": 25, "Mn 3d": 8, "the rest": 16}, "states_at_the_fermi_level_per_eV_per_atom_of_its_element": {"Mn 3d": 0.26, "Pd 4d": 0.78, "Pt 5d": 0.8}}, "ground_state": {"method": "r²SCAN", "program": "our DFT code", "energy_above_hull_meV_per_atom": 0, "magnetic_order": "ferromagnetic"}, "notes_on_the_results": {"notes": ["Within 1.5 eV of the Fermi level the density of states, per eV and atom and averaged over about 0.1 eV, is highest (1.58) at the lower end of that range. Within 1.5 eV of the Fermi level it is lowest (0.13) at +1.40 eV."]}, "run_times": {"this_property": ["Our DFT code, r²SCAN single point with density of states (4 atoms, 9×9×9 k-mesh, 17×17×17 k-mesh for the density of states, spin-polarised): 44 s on 4 vCPUs (AMD EPYC)."]}}